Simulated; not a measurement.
{"formula": "Ag2Mo2O7", "space_group": "P-1", "property": "relaxed structure and ground state", "method": {"name": "RPBE", "program": "dft", "in_general": "The crystal is relaxed with density functional theory in a plane-wave PAW code, using RPBE, a GGA functional, with spin. DFT starts from a learned potential's guess (PET-MAD or PET-OMat) where that lies near the starting structure, and from the starting structure too where the guess goes far. A few collinear magnetic orders are tried wherever a moment survives, and the relaxation keeps the starting symmetry unless such an order lowers it. All this is at 0 K, for perfectly ordered crystals, without zero-point energy, spin–orbit coupling, a Hubbard U or long-range dispersion forces."}, "values": {"volume_Å3_per_atom": 24.99, "density_g_per_cm3": 3.14, "formation_energy_eV_per_atom": -1.448, "band_gap_eV": 2.67, "least_direct_gap_eV": 2.67, "magnetic_order": "none"}, "structure": {"cell": {"a": 7.139, "b": 10.987, "c": 9.576, "alpha": 115.19, "beta": 91.21, "gamma": 121.53}, "sites": [["Ag", "2i", 0.0628, 0.2635, 0.2904], ["Ag", "2i", 0.0172, 0.8284, 0.3155], ["Mo", "2i", 0.3914, 0.6731, -0.2296], ["Mo", "2i", 0.5607, 0.2761, 0.8099], ["O", "2i", -0.3048, 0.1824, 0.7123], ["O", "2i", 0.2589, 0.7636, 0.7458], ["O", "2i", 0.2669, 0.1524, 0.6883], ["O", "2i", 0.2199, 0.4621, 0.6272], ["O", "2i", 0.2945, 0.5273, 0.1627], ["O", "2i", 0.3345, 1.2305, 0.2579], ["O", "2i", 0.573, 0.2952, 0.0171]], "relaxed_in": "RPBE", "starting_structure": "a measured one from the Crystallography Open Database", "before_relaxation": {"space_group": "P-1", "cell": {"a": 6.095, "b": 7.501, "c": 7.681, "alpha": 110.4, "beta": 93.3, "gamma": 113.5}, "sites": [["Ag", "2i", 0.2155, 0.2216, 0.2331], ["Ag", "2i", 0.2273, 0.7375, 0.5378], ["Mo", "2i", 0.2421, 0.7284, 0.0444], ["Mo", "2i", 0.3292, 0.3298, 0.7517], ["O", "2i", 0.0767, 0.3845, 0.8954], ["O", "2i", 0.1474, 0.7607, 0.8422], ["O", "2i", 0.1593, 0.0566, 0.6684], ["O", "2i", 0.2477, 0.4015, 0.5714], ["O", "2i", 0.3591, 0.6328, 0.2653], ["O", "2i", 0.3736, 0.9849, 0.2223], ["O", "2i", 0.4912, 0.3297, 0.03]]}}, "measured": ["The calculation began from the structure of COD 4027813 (Journal of the Chemical Society. Dalton Transactions, Inorganic Chemistry, page 1316, 1976)."], "notes_on_the_results": {"notes": ["Relaxed Ag₂Mo₂O₇: space group P-1, 22 atoms in the primitive cell, 24.99 Å³ per atom, 3.14 g/cm³", "Neighbours: Ag1 has 3 O (2 at 2.16 and 1 at 2.78 Å, the nearest two 164° apart) [AgO₃, flat, with angles of 96, 99 and 164°; 1 more O at 3.27 Å]. Ag2 has 2 O at 2.13 and 2.15 Å (171° apart) [1 more O at 3.04 Å]. Mo1 and Mo2 have 4 O at 1.72 to 1.90 Å [MoO₄ tetrahedron, uneven bonds]. O1, O2, O3 and O6 have 1 Mo at 1.76 to 1.78 Å and 1 Ag at 2.13 to 2.16 Å (Mo–O–Ag 138 to 154°). O4 has 1 Mo at 1.73 Å and 1 Ag at 2.78 Å (Mo–O–Ag 137°). O5 has 1 Mo at 1.72 Å. O7 has 2 Mo at 1.90 Å (176° apart). The shortest Ag–Mo distance is 3.67 Å and Mo–Mo 3.80 Å.", "The strongest bonds, judged by their lengths, form chains, and the shortest contact between those is Ag–O at 2.78 Å.", "DFT ends in this structure both from the starting structure and from a learned potential's guess.", "Formation energy: −1.448 eV per atom, from fcc Ag (space group Fm-3m), bcc Mo (space group Im-3m) and O₂ molecules.", "Magnetism: no moments survive from a start with parallel spins.", "Band gap (RPBE): 2.67 eV, direct, at the zone-boundary point k = (0, 0.5, −0.5). The valence bands are as high at Γ, to within 0.01 eV. Here k is in the reciprocal axes of the conventional cell."]}, "run_times": {"this_calculation": ["The learned potential PET-MAD, first guess at the structure, which DFT may not use (22 atoms): 15 s on 4 vCPUs (AMD EPYC).", "RPBE single point, 2 runs (22 atoms, 36 k-points, spin-polarised): 23 to 27 s each on 4 vCPUs (AMD EPYC).", "RPBE relaxation, 6 runs (22 atoms): from 5 s (12 k-points, 2 steps) to 80 s (36 k-points, 37 steps) on 16 vCPUs, summing to 3.2 min.", "RPBE single point with band energies (22 atoms, 24 k-points, bands at 106 k-points): 14 s on 16 vCPUs (AMD EPYC).", "RPBE single point with band energies (22 atoms, 24 k-points, bands at 14 k-points): 14 s on 4 vCPUs (AMD EPYC).", "Together these used 60 vCPU-minutes."]}}